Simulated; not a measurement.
{"formula": "Ca6Ge2O", "space_group": "Fm-3m", "property": "spin–orbit splittings at the band edges", "method": {"name": "r²SCAN with spin–orbit coupling", "program": "dft", "known_error": "In our tests on 11 semiconductors with no atom heavier than tellurium, r²SCAN's split-off energies were typically 5% under the measured ones (in Carrier and Wei, arXiv:cond-mat/0403409), while its gaps are usually too narrow, and its spin splittings have had only one test against measurement (Sakano et al., arXiv:1205.3005)."}, "notes": ["The bands, and so the gap, were made self-consistent with spin–orbit coupling, with no atom moved.", "The crystal has an inversion, which with time reversal keeps every level twofold, so no band's spins are split.", "Coordinates of k are in the reciprocal axes of the conventional cell."], "structure": {"cell": {"a": 9.562}, "sites": [["Ca", "24e", 0.2461, 0, 0], ["Ge", "8c", 0.25, 0.25, 0.25], ["O", "4a", 0, 0, 0]], "relaxed_in": "r²SCAN", "starting_structure": "a calculated one from the Materials Project"}, "values": {"r²SCAN_gap_without_the_coupling_eV": 0.54, "r²SCAN_gap_with_the_coupling_eV": 0.54, "valence_top_at": "near k = (0.12, 0.13, 0.12)", "conduction_bottom_at": "Γ", "valence_spin_splitting_meV": 0, "valence_spin_splitting_coefficient_α_eV_Å": 0, "conduction_spin_splitting_meV": 0, "conduction_spin_splitting_coefficient_α_eV_Å": 0}, "ground_state": {"method": "r²SCAN", "program": "dft", "energy_above_hull_meV_per_atom": 90, "magnetic_order": "none"}, "notes_on_the_results": {"notes": ["Without the coupling, neither edge is a threefold level that lies clear of the other bands, so no split-off energy is given.", "The remaining notes are on the crystal's structure and ground state.", "Another structure of this formula, one from Alexandria in space group P2_1/c, lies 25 meV per atom below the crystal.", "At its size, the gap in r²SCAN is typically 20 to 40% too narrow, by our tests, and can be under half the real one."]}, "run_times": {"this_property": ["r²SCAN+SOC single point with band energies (9 atoms, 4×4×4 k-mesh, with a search for the band edges over many further k-points): 9 s on 16 vCPUs (AMD EPYC)."]}}